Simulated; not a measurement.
{"formula": "NaInO2", "space_group": "R-3m", "property": "electric field gradients and quadrupole couplings", "method": {"name": "r²SCAN", "program": "dft", "known_error": "In our tests on 74 crystals, 83 quadrupole couplings of various elements lay typically 10% from the measured ones, and within 25% four times in five, though small ones can be far off."}, "notes": ["The gradients are for atoms at rest. Vzz is the tensor's principal value of largest size. A coupling is the size of eQVzz/h, for the isotope's tabulated quadrupole moment Q (Stone, IAEA, INDC(NDS)-0833, 2021).", "Spin–orbit coupling is left out, which can move the gradients at and beside In. In our tests it moved some heavy elements' by next to nothing, and Bi's in Bi₂Se₃ by over half.", "The remaining notes are on the crystal's structure and ground state.", "The gap in r²SCAN is typically 20 to 30% too narrow, by our tests."], "caution": "The crystal's structure or ground state is in some doubt; see the notes after the results.", "values": {"sites": {"Na": {"Vzz_1e21_V_per_m2": -0.41, "asymmetry": 0.0, "isotope": "23Na", "quadrupole_coupling_size_MHz": 1.03, "highest_NQR_line_MHz": 0.516}, "In": {"Vzz_1e21_V_per_m2": 4.5, "asymmetry": 0.0, "Vzz_axis": "along c", "isotope": "115In", "quadrupole_coupling_size_MHz": 84.0, "highest_NQR_line_MHz": 14.0}, "O": {"Vzz_1e21_V_per_m2": -2.18, "asymmetry": 0.0, "isotope": "17O", "quadrupole_coupling_size_MHz": 1.35, "highest_NQR_line_MHz": 0.406}}}, "structure": {"cell": {"a": 3.241, "c": 16.317}, "sites": [["Na", "3a", 0, 0, 0], ["In", "3b", 0, 0, 0.5], ["O", "6c", 0, 0, 0.2381]], "relaxed_in": "r²SCAN", "starting_structure": "a calculated one from the Materials Project"}, "ground_state": {"method": "r²SCAN", "program": "dft", "energy_above_hull_meV_per_atom": 0, "magnetic_order": "none"}, "notes_on_the_results": {"notes": ["By Löwdin's projections, In's p orbital along the axis of Vzz holds 0.43 electrons, and the two across it 0.41 each on average. These counts move charge from anions to cations, so they compare only between sites with like neighbours, and to about 0.03 electron. In our tests an imbalance of under 0.2 electron followed the gradient poorly.", "The remaining notes are on the crystal's structure and ground state.", "Learned potentials relaxed some other structures of this formula and put them higher, and DFT didn't calculate them, so one may still be lower."]}, "run_times": {"this_property": ["r²SCAN single point with electric field gradients (4 atoms, 864 k-points): 10 s on 4 vCPUs (Intel Xeon).", "r²SCAN single point (4 atoms, 864 k-points): 10 s on 4 vCPUs (Intel Xeon).", "Together these used 80 vCPU-seconds."]}}